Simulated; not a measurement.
{"formula": "PbCuAsS3", "space_group": "Pmn2_1", "property": "relaxed structure and ground state", "method": {"name": "B3LYP", "program": "dft", "in_general": "The crystal is relaxed with density functional theory in a plane-wave PAW code, using B3LYP, a hybrid functional that was fitted to molecules, with a fifth of exact exchange, with spin. DFT starts from a learned potential's guess (PET-MAD or PET-OMat) where that lies near the starting structure, and from the starting structure too where the guess goes far. A few collinear magnetic orders are tried wherever a moment survives, and the relaxation keeps the starting symmetry unless such an order lowers it. All this is at 0 K, for perfectly ordered crystals, without zero-point energy, spin–orbit coupling, a Hubbard U or long-range dispersion forces. Here r²SCAN relaxes each crystal first and searches its magnetic orders. B3LYP then relaxes it again on a coarser k-mesh, and its energy is corrected to the usual mesh by the change that r²SCAN shows between the two. In HSE06, where we tested it, that leaves an error of about 2 meV per atom in an insulator, and up to 20 in a metal. Where both functionals give a crystal no moments and a gap of over 0.15 eV, and r²SCAN shows that the coarser mesh displaces its structure, that is corrected in the same way.", "caveats": ["Spin–orbit coupling, which is left out, may narrow this gap. In our tests on 186 insulators with lead, pooled over methods from PBE and r²SCAN to hybrids and G₀W₀, it took 0.3 eV off the gap in the median, and up to 1.4."]}, "values": {"volume_Å3_per_atom": 25.95, "density_g_per_cm3": 4.71, "formation_energy_eV_per_atom": -0.404, "band_gap_eV": 2.11, "least_direct_gap_eV": 2.16, "magnetic_order": "none"}, "structure": {"cell": {"a": 7.754, "b": 8.538, "c": 9.409}, "sites": [["Pb", "2a", 0, 0.0255, 0], ["Pb", "2a", 0, 0.4163, 0.3153], ["Cu", "4b", 0.235, 0.2337, 0.7222], ["As", "2a", 0, -0.0045, 0.4631], ["As", "2a", 0, 0.5716, 0.8764], ["S", "2a", 0, 0.2374, 0.5689], ["S", "2a", 0, 0.7122, 0.0884], ["S", "4b", 0.2232, 0.0299, 0.3065], ["S", "4b", 0.2243, 0.4034, 0.9207]], "relaxed_in": "B3LYP", "starting_structure": "a measured one from the Crystallography Open Database", "before_relaxation": {"space_group": "Pmn2_1", "cell": {"a": 7.634, "b": 8.076, "c": 8.737}, "sites": [["Pb", "2a", 0, 0.0537, 0], ["Pb", "2a", 0, 0.421, 0.3134], ["Cu", "4b", 0.2411, 0.2257, 0.7348], ["As", "2a", 0, 0.0041, 0.4646], ["As", "2a", 0, 0.5632, 0.8809], ["S", "2a", 0, 0.2515, 0.5863], ["S", "2a", 0, 0.722, 0.0997], ["S", "4b", 0.2247, 0.0587, 0.3013], ["S", "4b", 0.2294, 0.3958, 0.9507]]}}, "measured": ["Measured at an unlisted temperature: a = 7.634 Å, b = 8.076 Å and c = 8.737 Å (Edenharter et al., Zeitschrift für Kristallographie 131, 397, 1970; COD 9008199). The relaxed volume is 15.6% larger. In the measured cell, the relaxed fractional coordinates put every atom within 0.27 Å of its measured place. One Pb atom's 2 nearest Cu in the measured crystal lie at a mean of 3.27 Å, and in the relaxed one the same atoms lie at a mean of 3.65 Å. Either the calculation or the measurement may be at fault, since published coordinates are often much less sure than the cell."], "notes_on_the_results": {"notes": ["Relaxed PbCuAsS₃: space group Pmn2_1, 24 atoms in the primitive cell, 25.95 Å³ per atom, 4.71 g/cm³", "Neighbours: Pb1 has 5 S (1 at 2.80, 2 at 2.85 and 2 at 3.36 Å) [2 more S at 3.74 Å]. Pb2 has 4 S (2 at 2.82, 1 at 2.83 and 1 at 3.31 Å) [PbS₄, all to one side, with angles of 79, 90, 99 and 163°; 2 more S at 3.73 Å]. Cu has 4 S at 2.32 to 2.45 Å [CuS₄ tetrahedron, angles 103 to 117°]. As1 and As2 have 3 S at 2.29 to 2.33 Å [AsS₃ trigonal pyramid]. S1 has 1 As at 2.29 Å, 2 Cu at 2.32 Å and 1 Pb at 2.83 Å. S2 has 1 As at 2.33 Å, 2 Cu at 2.45 Å and 2 Pb at 2.80 and 3.31 Å. S3 has 1 As at 2.29 Å, 1 Cu at 2.41 Å (As–S–Cu 101°) and 2 Pb at 2.85 and 3.36 Å. S4 has 1 As at 2.29 Å, 1 Cu at 2.37 Å (As–S–Cu 105°) and 1 Pb at 2.82 Å. The shortest Cu–Cu distance is 3.64 Å and Pb–Cu 3.65 Å.", "Formation energy: −0.404 eV per atom, from fcc Pb (space group Fm-3m), fcc Cu (space group Fm-3m), grey As (space group R-3m) and orthorhombic S₈ (space group Fddd).", "Magnetism: no moments.", "r²SCAN had relaxed the crystal to 23.15 Å³ per atom.", "Band gap (B3LYP): 2.11 eV, indirect, from Γ to a point near k = (0, 0.25, 0). At their nearest, the two edges' k-points lie 0.19 Å⁻¹ apart. The least direct gap is 2.16 eV, at a point near k = (0, 0.19, 0). Spin–orbit coupling, which is left out, may narrow this gap. In our tests on 186 insulators with lead, pooled over methods from PBE and r²SCAN to hybrids and G₀W₀, it took 0.3 eV off the gap in the median, and up to 1.4. On this structure r²SCAN's gap is 1.01 eV, and its least direct gap is 1.06 eV. Here k is in the reciprocal axes of the conventional cell."]}, "run_times": {"this_calculation": ["The learned potential PET-MAD, first guess at the structure, which DFT may not use (24 atoms): 19 s on 4 vCPUs (AMD EPYC).", "r²SCAN single point, 2 runs (24 atoms, 3×3×3 k-mesh): 21 s and 92 s (spin-polarised) on 4 vCPUs (AMD EPYC).", "r²SCAN single point, 2 runs (24 atoms): 14 s (72 k-points) and 20 s (64 k-points) on 16 vCPUs (AMD EPYC).", "r²SCAN relaxation (24 atoms, 3×3×3 k-mesh, 7 steps): 48 s on 16 vCPUs (AMD EPYC).", "B3LYP relaxation (24 atoms, 3×3×3 k-mesh, 8 steps): 23 min on 16 vCPUs (AMD EPYC).", "r²SCAN single point with band energies, 2 runs (24 atoms, 3×3×3 k-mesh): 17 s (bands at 19 k-points) and 27 s (bands at 42 k-points) on 16 vCPUs (AMD EPYC).", "B3LYP single point with band energies (24 atoms, 36 k-points, bands at 3 k-points): 6.9 min on 32 vCPUs (Intel Xeon).", "Together these used 11 vCPU-hours."]}}